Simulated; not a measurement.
{"formula": "Zr6PdIn", "space_group": "I4/mmm", "property": "optical response and colour of a metal", "method": {"name": "r²SCAN", "program": "dft", "known_error": "In our tests on 21 metals, its reflectance near 633 nm missed the measured one by 4 percentage points in the median, but by 19 to 28 in copper, TiN and AuAl₂, and in an earlier test by 38 in VN."}, "notes": ["The spectrum is that of independent particles, without local fields or spin–orbit coupling. The free electrons' damping isn't calculated, but taken as 0.1 eV. The transitions between bands are smeared by 0.1 eV, and their lifetimes, which would smooth peaks and dips, are left out.", "A reflectance is a flat surface's at normal incidence, and the colour is that of its mirror reflection in daylight. They and ε are means over polarisations. The film is free-standing and has that mean ε, and the sunlight is AM1.5G. The sphere is far smaller than the wavelength, and a value for a range is a mean over photon energy.", "The lowest plasmon is taken as the first energy at which ε₁ rises through zero with an ε₂ under 2, or under 5 if that zero is sharp. The strongest peak of energy loss can lie far higher. Over 8 eV ε₁ often grazes zero, so the plasmon can be many eV wide, and another zero could have counted. Its energy hasn't been tested against measurement."], "structure": {"cell": {"a": 4.484, "c": 17.369}, "sites": [["Zr", "4e", 0, 0, 0.2496], ["Zr", "8g", 0, 0.5, 0.1195], ["Pd", "2a", 0, 0, 0], ["In", "2b", 0, 0, 0.5]], "relaxed_in": "r²SCAN", "starting_structure": "a calculated one from the Alexandria database"}, "values": {"unscreened_plasma_energy_of_free_electrons_eV": 2.9, "least_unscreened_plasma_energy_over_polarisations_eV": 2.19, "polarisation_of_plasmon_and_onset": "across c", "lowest_plasmon_eV": 15.82, "interband_onset_eV": null, "reflectance_percent": {"450 nm": 51, "550 nm": 63, "633 nm": 63, "650 nm": 63}, "permittivity_at_633_nm": {"ε1": -7.0, "ε2": 24}, "interband_ε2": {"0.5 eV": 95, "0.75 eV": 61, "1 eV": 49, "1.25 eV": 37, "1.5 eV": 29, "2 eV": 24, "3 eV": 12, "5 eV": 10}, "plasmonic_quality_−ε1/ε2_at_633_nm": 0.29, "colour_CIELAB": {"L*": 83, "a*": -2, "b*": 10, "C*": 10}, "sunlight_absorbed_by_an_opaque_piece_percent": 37, "daylight_through_a_10_nm_film_percent": 22, "width_of_hyperbolic_range_eV": 0.0, "absorption_of_a_small_sphere_in_water_um2_per_um3": {"400 to 700 nm": 17, "700 to 1350 nm": 4.2}, "mean_interband_ε2_from_800_to_2500_nm": 51}, "ground_state": {"method": "r²SCAN", "program": "dft", "energy_above_hull_meV_per_atom": 86, "magnetic_order": "none"}, "notes_on_the_results": {"notes": ["The free electrons' plasma energy is 2.90 eV (3.2 across c and 2.2 along c). The plasmon is given for light polarised across c, where the crystal conducts best. With the transitions between bands, the lowest plasmon lies at 15.82 eV, where that polarisation's ε₁ rises through zero and ε₂, with the free electrons' part, is 0.64.", "For light polarised across c, the ε₂ of the transitions between bands is already over 1 at 0.3 eV, the lowest energy that is looked at, so no onset is given. A clear window, in which it stays under 1 just above the plasmon, is looked for only where the plasmon lies under 5 eV.", "At 633 nm, depending on the polarisation, it reflects 61% across c and 67% along c, a contrast of 7 points by the unrounded values.", "The absorption of a small sphere of it in water has no strong, clear peak between 0.5 and 5 eV, but rises to 52 μm² per μm³ by 5 eV. The sphere's plasmon needs ε₁ near −3.5 and a small ε₂.", "From 0.3 eV, the lowest energy that is looked at, to 0.47 eV, ε₁ is negative for one polarisation and positive for another. But to count as hyperbolic it has to be larger in size than ε₂ in both, and no such range is 0.05 eV wide. Within that stretch it comes nearest at 0.30 eV, where ε is −76 + 205i across c and 46 + 184i along c."]}, "run_times": {"this_property": ["r²SCAN single point with independent-particle optics (8 atoms, 400 k-points, 200-point k-mesh for the optics, 138 bands, k·p interpolation between the k-points): 40 s on 4 vCPUs (AMD EPYC)."]}}